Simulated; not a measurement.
{"formula": "SiB3", "space_group": "Imma", "property": "core-level shift in X-ray photoemission", "of": {"line": "B 1s", "reference": "ZrB₂, in space group 191"}, "method": {"name": "r²SCAN without spin–orbit coupling, with a core electron taken out of one atom in a supercell of 96 atoms, and the valence electrons relaxed (ΔSCF). Our own script subtracts the reference crystal's result", "program": "VASP 6.6.1, with our DFT code and pydefect 0.10.1 for a charged supercell's images", "known_error": "In our tests on 31 lines of mostly covalent crystals with a gap and no oxygen or halogen, it missed the measured shifts by 0.3 eV on average, usually too high, and by about 0.9 in diamond, AlN and ZnS, while in ionic oxides most shifts were about 1 eV too high."}, "notes": ["The hole leaves the supercell charged. The screening part includes a correction of +0.19 eV for its periodic images, with the electrons' permittivity of 8.5 to 11.9 that our DFT code gives in r²SCAN.", "Counted from the valence band's top, as the known error's measurements of such crystals are too, a shift tells as much of that top as of the atom's charge. Counted from the Fermi level, as most spectra are, the line would lie higher by up to that top's real distance from the conduction band. The top is r²SCAN's, whose error differs between kinds of state, so a small shift between two crystals with unlike tops may be the functional's.", "The sites of B are numbered as the structure lists them, and a value without a site is the mean over its atoms.", "A positive shift is a higher binding energy than the reference's. The initial-state part is from the level's depth in the ground state, and the screening part is positive where the hole is screened less well than in the reference. Satellites, vibrations and surfaces are left out.", "The level's depth is from the crystal's own cell, and the screening part from two runs of the supercell with the same settings, with the hole and without. There the hole's atom is a species of its own, and the others may have softer PAW files.", "The reference was calculated at its measured structure.", "The remaining notes are on the crystal's structure and ground state.", "The gap in r²SCAN is typically 20 to 30% too narrow, by our tests."], "values": {"binding_energy_from_the_valence_band_top_eV": 186.6, "binding_energy_shift_eV": -1.3, "initial_state_part_eV": -1.74, "screening_part_eV": 0.44, "binding_energy_from_the_valence_band_top_by_site_eV": {"B1": 186.54, "B2": 186.5, "B3": 186.75, "B4": 186.52}, "binding_energy_shift_by_site_eV": {"B1": -1.36, "B2": -1.4, "B3": -1.15, "B4": -1.38}, "initial_state_part_by_site_eV": {"B1": -1.74, "B2": -1.84, "B3": -1.49, "B4": -1.94}, "screening_part_by_site_eV": {"B1": 0.39, "B2": 0.45, "B3": 0.34, "B4": 0.56}, "counted_from": "the valence band's top", "reference_counted_from": "the Fermi level"}, "structure": {"cell": {"a": 8.363, "b": 12.555, "c": 6.205}, "sites": [["Si", "8h", 0, 0.1545, 0.0025], ["Si", "8i", 0.2315, 0.25, 0.5637], ["B", "8h", 0, 0.0691, 0.7286], ["B", "8h", 0, 0.0744, 0.2764], ["B", "16j", 0.1107, 0.1126, 0.5027], ["B", "16j", 0.1749, 0.0016, 0.3447]], "relaxed_in": "r²SCAN", "starting_structure": "a calculated one from the Materials Project"}, "ground_state": {"method": "r²SCAN", "program": "our DFT code", "energy_above_hull_meV_per_atom": 0, "magnetic_order": "none"}, "run_times": {"this_property": ["Our DFT code, r²SCAN DFPT permittivity and Born charges with their ground state (32 atoms, 72 k-points, further k-points of its own for the field's response): 21 s on 16 vCPUs (AMD EPYC).", "pydefect, image-charge correction: 1 s on 4 vCPUs (AMD EPYC).", "Its runs, timed or not, include those on its reference."]}}